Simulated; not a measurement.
{"what": "The passage of one Pd atom through graphene with no defect, at 6% biaxial tension.", "series": ["Metals through graphene with no defect, at 6% biaxial tension (the metal changes)", "Pd through graphene with no defect, under biaxial tension (the strain changes)"], "method": "Plane-wave PAW DFT in our DFT code, with a smooth cutoff about 390 eV, Gaussian smearing of 0.05 eV, a dipole correction and a search for lower electronic states at each minimum and top. Structures, and every value that names no other method, are from r²SCAN+rVV10 on a shifted 2×2 k-mesh, at its own lattice constant. The values of HSE06+rVV10, rev-vdW-DF2, RPBE are single points at those structures, and not their own minima or saddles. HSE06's rVV10 has our DFT code's own fitted damping. RPBE has no dispersion. Each value under energies includes the change that r²SCAN+rVV10 gave on a shifted 4×4 k-mesh. The periodic cell is neutral, with one guest, and the sheet free-standing, with no substrate, metal film or field. Energies are static, with no zero-point or thermal terms, and with collinear spin and no spin–orbit coupling.", "search": "The learned potential PET-MAD-S 1.6 proposed the structures: it dropped the atom on up to ten spots of each face (or of one, where they're alike) and put it at 16 random places in the sheet, all within 2.3 Å of the cell's middle, and relaxed 7 ways through, of which 1 had its minima relaxed in DFT. The minima and tops given here were then relaxed in r²SCAN+rVV10, with every atom free and the cell fixed, the tops by a climbing elastic band. The atom was also dropped on any of the usual sites that those lacked in r²SCAN+rVV10 itself. The path is the lowest over all those hops, which may be joined through copies by symmetry. Hops that looked far lower than the highest weren't climbed. No path was tried on which the atom stays behind in place of one of the sheet's, so a lower route may exist.", "lab_check": "The barriers are unchecked, as we found no measured one for a metal's passage through a known opening. Against related measurements, mostly on supported sheets or bulk crystals, r²SCAN+rVV10 missed two of our marks. Taking a top under the free atom's energy plus 0.3 eV as passable, it gave 4 of 5 reported outcomes (3 of them inferred with DFT's help), but not the only one that was blocked, Au at bilayer silica. For K on graphene it gave a binding 46% (0.46 eV) stronger, and a height just over 7% lower, than those on graphite, against marks of 25% and 7%. It met our marks on 6 bond lengths in graphene's holes (1.2% off on average; 4 are EXAFS fits of N-doped carbon powders) and on adatoms' sites and magnetism (5 of 6 right, but not Co's site).", "known_errors": "The search can miss a lower path or minimum. A second one, with other random starts and twice the effort, moved 5 of 58 random cases' barriers by over 0.1 eV: one down by 0.4 eV (53%), and four up by 8 to 14%. Another learned potential led DFT to a barrier over 0.1 eV lower in 2 of 27 (by 4 to 5%), and to such a deeper minimum in 1 of 28 (by 7% of its binding). Cells about twice as large moved 10 barriers by 0.05 eV on average (1.5% of their mean, but 45% of the smallest), and their binding energies by up to 7%, though the cases that depend most on the k-mesh weren't among them. In 4 cases VASP, on the same structures, differed by up to 0.02 eV in the barrier (at most 8%) and up to 0.13 eV in the binding energy (29% of that one).", "definitions": "A minimum counts if the guest has pulled none of the sheet's atoms from its place, or else only where no other was found. A landing is the lowest such one that an atom dropped from that side relaxed into, which can lie within the sheet, or at which the proposed paths stopped at over 0.5 Å from the middle on that side, if the way from there has the same top. A barrier is the path's top over that landing, so it leaves out the energy to get away again afterwards. The binding energy is the free atom's and the empty sheet's, less that of the deepest minimum that counts, which needn't lie on the path. A height is over the sheet's middle plane, as that lies about the atom. The solid metal is fcc Pd.", "empty_sheet": {"cell": "C72", "unstrained_lattice_constant_A": 2.455, "faces_are_alike": true, "widest_straight_channel_radius_to_the_nuclei_A": 1.5, "buckling_A": 0.0, "cell_moment_muB": {"r²SCAN+rVV10": 0.0, "HSE06+rVV10": 0.0, "rev-vdW-DF2": 0.0, "RPBE": 0.0}, "work_function_of_the_upper_face_eV": 4.75}, "free_atom_moment_muB": {"r²SCAN+rVV10": 0.0, "HSE06+rVV10": 0.0, "rev-vdW-DF2": 0.0, "RPBE": 0.0}, "energies": {"barrier_from_above_eV": {"r²SCAN+rVV10": 5.53, "HSE06+rVV10": 5.7, "rev-vdW-DF2": 5.66, "RPBE": 6.21}, "binding_energy_eV": {"r²SCAN+rVV10": 1.94, "HSE06+rVV10": 1.59, "rev-vdW-DF2": 1.69, "RPBE": 1.03}, "top_over_the_free_atom_eV": {"r²SCAN+rVV10": 3.59, "HSE06+rVV10": 4.11, "rev-vdW-DF2": 3.97, "RPBE": 5.18}, "deepest_minimum_over_the_solid_metal_eV": {"r²SCAN+rVV10": 2.5}, "top_over_the_solid_metal_eV": {"r²SCAN+rVV10": 8.02}}, "agreement": {"barrier_from_above": "The 4 functionals span 0.68 eV (12% of r²SCAN+rVV10's value), and agree on the sign.", "binding_energy": "The 4 functionals span 0.91 eV (47% of r²SCAN+rVV10's value), and agree on the sign.", "top_over_the_free_atom": "The 4 functionals span 1.59 eV (44% of r²SCAN+rVV10's value), and agree on the sign."}, "rates": {"about": "log₁₀ of the passages a second of an atom at the upper landing, by Arrhenius's law with an assumed, and not calculated, attempt frequency of 10¹³ per second. It leaves out getting away on the far side, and the atom's leaving by easier ways.", "at_100_C": {"r²SCAN+rVV10": -61.7, "HSE06+rVV10": -64.0, "rev-vdW-DF2": -63.4, "RPBE": -70.9, "spread_in_decades": 9.2}, "at_400_C": {"r²SCAN+rVV10": -28.4, "HSE06+rVV10": -29.7, "rev-vdW-DF2": -29.4, "RPBE": -33.5, "spread_in_decades": 5.1}}, "landing_from_above": {"height_A": 2.0, "nearest_neighbours_A": {"C": [2.11, 2.12]}, "guest_hirshfeld_moment_muB": 0.0, "guest_bader_charge_e": 0.24, "largest_move_of_a_sheet_atom_A": 0.06, "cell_moment_muB": {"r²SCAN+rVV10": 0.0, "HSE06+rVV10": 0.0, "rev-vdW-DF2": 0.0, "RPBE": 0.0}, "work_function_of_the_upper_face_eV": 4.38}, "top_of_the_path": {"height_A": -0.79, "nearest_neighbours_A": {"C": [1.91, 1.92, 1.99, 1.99, 2.23, 2.23]}, "guest_hirshfeld_moment_muB": 0.0, "guest_bader_charge_e": 0.48, "sheet_bonds_opened": ["C–C from 1.50 to 2.67 Å", "C–C from 1.50 to 2.67 Å"], "largest_move_of_a_sheet_atom_A": 1.04, "cell_moment_muB": {"r²SCAN+rVV10": 0.0, "HSE06+rVV10": 0.0, "rev-vdW-DF2": 0.0, "RPBE": 0.0}, "work_function_of_the_upper_face_eV": 4.68, "energy_of_bending_the_sheet_alone_eV": 8.78}, "path": {"about": "From above to below, in r²SCAN+rVV10, without the finer mesh. Energies count from the landing from above, and the images' include the smearing's entropy.", "steps": [{"minimum_eV": 0.0, "height_A": 2.0, "nearest_neighbours_A": {"C": [2.11, 2.12]}}, {"hop": "climbed", "top_eV": 5.53, "images_height_A": [2.0, 2.0, 1.74, 1.4, 0.79, 0.26, 0.06], "images_eV": [0.0, 0.03, 0.96, 4.44, 5.53, 4.95, 4.9], "images_cell_moment_muB": [0, 0, 0, 0, 0, 0, 0]}, {"minimum_eV": 4.9, "height_A": 0.06, "nearest_neighbours_A": {"C": [1.98, 1.98, 1.98, 1.98, 1.98, 1.98]}}, {"hop": "climbed", "top_eV": 5.54, "images_height_A": [0.06, -0.23, -0.79, -1.35, -1.69, -1.93, -2.0], "images_eV": [4.9, 4.93, 5.54, 4.68, 1.43, 0.12, 0.0], "images_cell_moment_muB": [0, 0, 0, 0, 0, 0, 0]}, {"minimum_eV": 0.0, "height_A": -2.0, "nearest_neighbours_A": {"C": [2.11, 2.12]}}]}, "structures": {"about": "Cartesian positions in Å, from r²SCAN+rVV10, of the guest and of 24 of the sheet's atoms about its way.", "cell": [[15.612, 0.0, 0.0], [-7.806, 13.521, 0.0], [0.0, 0.0, 14.0]], "empty": ["C 0.00 1.50 0.00", "C 1.30 0.75 0.00", "C -1.30 3.76 0.00", "C 0.00 3.00 0.00", "C 2.60 -3.00 0.00", "C 1.30 -0.75 0.00", "C 2.60 -1.50 0.00", "C 2.60 1.50 0.00", "C 3.90 0.75 0.00", "C 1.30 3.76 0.00", "C 2.60 3.00 0.00", "C 3.90 -0.75 0.00", "C -3.90 0.75 0.00", "C -2.60 -3.00 0.00", "C -1.30 -3.76 0.00", "C -3.90 -0.75 0.00", "C -2.60 -1.50 0.00", "C -2.60 1.50 0.00", "C -1.30 0.75 0.00", "C -2.60 3.00 0.00", "C 0.00 -3.00 0.00", "C 1.30 -3.76 0.00", "C -1.30 -0.75 0.00", "C 0.00 -1.50 0.00"], "landing_from_above": ["Pd -1.32 -0.01 2.03", "C 0.02 1.52 0.01", "C 1.31 0.76 -0.01", "C -1.30 3.76 0.00", "C 0.01 3.01 0.01", "C 2.61 -3.01 -0.01", "C 1.31 -0.76 -0.01", "C 2.61 -1.50 -0.01", "C 2.61 1.50 -0.01", "C 3.91 0.75 -0.01", "C 1.31 3.76 0.00", "C 2.61 3.01 0.00", "C 3.91 -0.75 -0.01", "C -3.91 0.76 -0.01", "C -2.61 -3.01 0.00", "C -1.30 -3.76 0.00", "C -3.91 -0.76 -0.01", "C -2.62 -1.52 0.01", "C -2.62 1.52 0.01", "C -1.30 0.77 0.06", "C -2.61 3.01 0.01", "C 0.01 -3.01 0.00", "C 1.31 -3.76 0.00", "C -1.30 -0.77 0.05", "C 0.02 -1.52 0.01"], "top_of_the_path": ["Pd -0.23 0.00 -1.00", "C 0.38 1.71 -0.18", "C 1.52 0.96 -0.01", "C -1.30 3.76 -0.08", "C 0.11 3.09 -0.07", "C 2.71 -3.08 0.06", "C 1.52 -0.96 -0.01", "C 2.79 -1.58 0.04", "C 2.79 1.58 0.04", "C 4.02 0.77 0.06", "C 1.39 3.83 0.04", "C 2.71 3.08 0.06", "C 4.02 -0.77 0.06", "C -4.13 0.76 -0.03", "C -2.67 -3.04 -0.10", "C -1.30 -3.76 -0.08", "C -4.13 -0.76 -0.03", "C -2.90 -1.56 -0.25", "C -2.90 1.56 -0.25", "C -2.00 0.67 -0.77", "C -2.67 3.04 -0.10", "C 0.11 -3.09 -0.07", "C 1.39 -3.83 0.04", "C -2.00 -0.67 -0.77", "C 0.38 -1.71 -0.18"]}, "run_times": ["relaxation with r²SCAN+rVV10 in our DFT code (2 atoms): 4 s on 8 vCPUs (AMD EPYC).", "starting structures, relaxed by the learned potential PET-MAD-S 1.6 (72 atoms): 51 s on 4 vCPUs (AMD EPYC).", "r²SCAN+rVV10 relaxations in our DFT code, with searches for lower electronic states, 9 runs (72 to 73 atoms): 77 to 527 s each on 16 vCPUs (AMD EPYC, Intel Xeon).", "a search for resting places and paths, by the learned potential PET-MAD-S 1.6 (73 atoms): 774 s on 8 vCPUs (Intel Xeon).", "r²SCAN+rVV10 climbing elastic band in our DFT code, with a search for lower electronic states at its top, 2 runs (73 atoms): 307 to 980 s each on 16 vCPUs (AMD EPYC, Intel Xeon).", "single points in our DFT code, with searches for lower electronic states, by r²SCAN+rVV10, rev-vdW-DF2, RPBE, 4 runs (1 to 73 atoms): 144 to 607 s each on 16 vCPUs (AMD EPYC).", "HSE06+rVV10 single point in our DFT code, started from r²SCAN+rVV10's, with searches for lower electronic states, 2 runs (73 atoms): 29 to 31 s each on one H100.", "single points in our DFT code, with searches for lower electronic states, by r²SCAN+rVV10 (72 atoms): 276 s on 16 vCPUs (Intel Xeon).", "HSE06+rVV10 single point in our DFT code, started from r²SCAN+rVV10's, with searches for lower electronic states, 2 runs (1 to 72 atoms): 21 to 25 s each on one H200.", "r²SCAN+rVV10 relaxation of the solid metal in our DFT code (1 atoms): 17 s on 8 vCPUs (AMD EPYC)."]}